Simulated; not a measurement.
{"film": "silicon-rich hydrogenated amorphous silicon nitride (SiN:H) with 13% H", "gas": "N₂", "method": "Plane-wave PAW DFT in VASP 6.6.1, at Γ, in fixed periodic cells with one neutral molecule or atom of the gas. The learned potential PET-MAD-S 1.6, with D3, proposed the sites and paths, and chose the optimiser's steps. Any structure here was then relaxed on r²SCAN+rVV10's own forces, with a cutoff of 400 eV and VASP's standard PAW datasets for most non-metals. Those settings also gave the vibrations, and leave multiple bonds such as N₂'s about 1% too long. Energies are single points at those structures, with more accurate datasets and a cutoff of 600 eV, in r²SCAN+rVV10, rev-vdW-DF2, PBE0-D3(BJ) and r²SCAN. The last lacks long-range dispersion, and any of them may prefer another site or path than the first's. Spin is assumed to be absent. Energies have no zero-point or thermal term, unless they say so.", "cells": "The film is modelled by 5 periodic cells, with no surface, which were chosen from 12 for a low energy and a wide gap. Each was built from chosen groups, with no dangling bond, by Wooten, Winer and Weaire's bond switching on our own rough springs, at a chosen 2.6 g/cm³, so its chemistry is assumed, and a deposited film has more defects. The learned potential PET-MAD-S 1.6 then relaxed each, with or without a brief anneal, and kept whichever of 50 or more local disturbances lowered it, and r²SCAN+rVV10 relaxed it to zero stress. This case tried 5 of them, with their atoms relaxed again in VASP.", "check_against_measurements": "This case has no verdict of its own. r²SCAN+rVV10's medians, with zero-point energy, were compared with measurements by marks that were set beforehand. Plain, melt-quenched amorphous SiO₂ passes, against silica glass. For He, Ne, H₂, O₂, Ar and N₂ the barriers to diffusion are off by 0.11 eV (14%) on average, and the permeabilities, at 200 to 1,000 °C, by a factor of 5. With Kr too, the permeabilities' activation energies are off by 0.16 eV (19%). Ar's barriers are too high, and O₂'s and N₂'s too low. SiO₂ of ordinary density that was built by bond switching is too open: its permeabilities are about 30 times too high, and their activation energies just miss their mark of 25%. A looser set of four barriers to diffusion, whose real films may differ from these cells, is off by 44%, and misses its mark of 35%. He's in amorphous ZrSiO₄ is within 1%, and water's is too low by under 10% in SiO₂ and by about a quarter in porous SiCOH, but H₂'s in hydrogenated carbon is six times too high. Against membranes that probably have pores or defects, with no mark, the activation energies of He and H₂ in SiC:H are six to eight times too high, and in the most methylated SiCOH, He's is about 20% too high and CO₂'s a third of the measured one. So a deposited film may pass a gas far more easily than these cells do.", "known_errors": "These are of the barrier to permeation in r²SCAN+rVV10, with percentages of the values' mean size. A case's cells scatter by 0.42 eV (37%) on average, as a standard deviation, so a median of five is itself rough. In cells of 22 films, nearly all of light elements, eight k-points or single points in a second code (our DFT code) each moved it by under 0.01 eV (under 1%) on average. Relaxing at the final settings moved it by 0.02 eV (1%), mostly through one cell that fell by a fifth. In the learned potential, eight copies of the cell with one molecule lowered it by 0.04 eV (3%) on average, and by up to 0.12 eV, in the 20 that converged. A harder search from another seed gave the same value, to 0.03 eV, in 24 of 28 cells, a lower one in two, a higher one in one, and no path in one. ", "film_alone": {"atoms_in_a_cell": {"Si": 52, "N": 56, "H": 16}, "density_g_per_cm3": 2.62, "median_gap_at_Γ_eV": {"r²SCAN+rVV10": 2.65, "rev-vdW-DF2": 2.35, "PBE0-D3(BJ)": 4.08, "r²SCAN": 2.67}}, "definitions": "A cell's path is the lowest that was found on which the gas can go on without end, in any one direction, through the periodic film. A window is a narrow place between two voids, and a top is a maximum of the energy along a path. The barrier to permeation is the highest top's energy minus the free gas's, and is negative where the whole path lies below that. The barrier to diffusion is that top's energy minus the cell's lowest site's, for a gas that has come to equilibrium among the sites. The gas has to stay whole, with no new covalent bond, though it may bind to a metal's ion, and H₂O, NH₃, HF and H₂ to any cation. Nothing here includes pinholes, cracks, grain boundaries, pores wider than a cell or transport after a reaction, any of which can carry far more in a real film. The potential searched the windows, dropping any hop in which the gas reacts, and it alone shows that a path joins up. DFT converged those of its tops that could be the highest, and their rivals, and then relaxed to both sides of the highest. A ring is a loop of the film's bonds at that top. The gas is followed in straight lines from the top to the minima on both sides, and may cross the smallest ring well before or after the top, which counts only if that ring is still whole. A larger ring is also named if one was found around the gas at the top. A top's lowest vibration is taken for the one along the path, and is left out. The gas's vibrations are harmonic, with the film held. One whose force constant is negative or under 0.05 eV/Å² is listed as soft, and is raised to that wherever it's used. The film's strain energy is that of its atoms as they stand, with the gas taken away, minus the relaxed film's. Two of the film's atoms count as bonded up to 0.33 Å beyond their covalent radii's sum, but not a metal to a metal, Si or Ge, nor two cations that only share an edge. A bond is listed as broken or made only if their distance also changes by more than 0.5 Å.", "cells_with_a_value": 3, "doubts": ["Some of these results are doubtful; see the notes after them."], "median_barrier_to_permeation_eV": {"r²SCAN+rVV10": 4.28, "rev-vdW-DF2": 4.05, "PBE0-D3(BJ)": 4.31, "r²SCAN": 4.62}, "methods_with_dispersion_agree_on_that": {"on_the_sign": true, "spread_eV": 0.26, "as_a_percent_of_r²SCAN+rVV10's": 6}, "median_barrier_to_diffusion_eV": {"r²SCAN+rVV10": 4.44, "rev-vdW-DF2": 4.19, "PBE0-D3(BJ)": 4.47, "r²SCAN": 4.5}, "r²SCAN+rVV10's_medians_with_the_gas's_zero-point_energy_eV": {"permeation": 4.35, "diffusion": 4.48}, "rough_permeability": {"about": "By transition-state theory at each cell's highest top alone: (kT/h) × (q_top/q_gas) × exp(−E/kT) × L²/(3V) ÷ RT. E is the barrier to permeation with no zero-point energy, L the path's repeat and V the cell's volume. q_top is the partition function of the gas's vibrations there, less the lowest, and q_gas the free ideal gas's in a unit volume, both from the bottoms of their wells. Every method takes r²SCAN+rVV10's vibrations. For a dilute gas, the flux through a film is this times the difference in pressure, divided by the thickness. It leaves out other paths and tops, tunnelling, the film's own motion and any change in the film on heating. It's therefore uncertain by a power of ten at best, and by many where the barrier is high, the film is cold or the cells differ.", "median_log10_of_mol_per_m_s_Pa": {"25 °C": {"r²SCAN+rVV10": -88.9, "rev-vdW-DF2": -85.0, "PBE0-D3(BJ)": -89.4, "r²SCAN": -94.6}, "200 °C": {"r²SCAN+rVV10": -61.8, "rev-vdW-DF2": -59.3, "PBE0-D3(BJ)": -62.1, "r²SCAN": -65.4}, "400 °C": {"r²SCAN+rVV10": -48.1, "rev-vdW-DF2": -46.3, "PBE0-D3(BJ)": -48.2, "r²SCAN": -50.6}}, "r²SCAN+rVV10's_in_each_cell": {"25 °C": [-88.9, -97.0, -69.5], "200 °C": [-61.8, -67.0, -49.5], "400 °C": [-48.1, -51.8, -39.4]}}, "by_cell": {"cell 3": {"search": "The potential tried 71 windows and relaxed 13 hops among 17 sites, in 19,870 force calls. The path repeats after 16.2 Å. DFT was run at 2 of its 4 tops, and at 0 of rival paths.", "highest_top": {"energy_above_the_free_gas_eV": {"r²SCAN+rVV10": 4.28, "rev-vdW-DF2": 4.05, "PBE0-D3(BJ)": 4.31, "r²SCAN": 4.62}, "r²SCAN+rVV10": {"it_is": "a converged saddle", "zero-point_energy_above_the_free_gas's_eV": 0.07, "gas's_wavenumbers_per_cm": [240, 300, 420, 500, 2180], "gas's_bonds_Å": [1.138], "nearest_contacts_Å": "N···N 2.21, N···Si 2.29, N···Si 2.42, N···Si 2.44, N···Si 2.47, N···N 2.47", "gas's_Bader_charge": -0.44, "from_its_centre_to_the_untouched_film's_nearest_atom_Å": 1.81, "film's_largest_move_Å": "N 0.59", "film's_strain_energy_eV": 1.17, "film's_bonds_changed": "none", "gas's_atoms_from_its_centre_Å": "N 0.30 0.37 -0.30; N -0.30 -0.37 0.31", "film's_atoms_within_4_Å_of_that_centre": "Si 2.09 0.23 1.11; N -1.82 -1.00 -1.17; Si 0.47 1.97 1.51; Si -1.26 2.32 -0.21; N 1.33 -1.02 2.05; Si -0.88 -2.46 -0.87; N 2.68 -0.59 -0.34; Si -2.74 -0.47 0.23; N -2.48 1.25 0.46; N 0.60 -2.18 -1.77; N -1.30 1.89 -1.89; Si -1.76 0.24 -2.41; Si 0.82 -2.57 1.52; N -0.76 -2.94 0.78; H -2.55 -1.21 1.48; N -0.03 1.12 3.01; Si 2.20 -2.11 -1.09; H 2.51 1.42 -2.06; N -0.55 -0.28 -3.53; Si 0.80 -0.34 3.55; N 1.95 -3.18 0.27; Si 3.48 0.71 -1.20; Si 0.02 -1.94 -3.40"}}, "barrier_to_diffusion_eV": {"r²SCAN+rVV10": 4.44, "rev-vdW-DF2": 4.19, "PBE0-D3(BJ)": 4.49, "r²SCAN": 4.51}}, "cell 4": {"search": "The potential tried 71 windows and relaxed 14 hops among 29 sites, in 16,272 force calls. The path repeats after 11.3 Å. DFT was run at 1 of its 6 tops, and at 0 of rival paths.", "highest_top": {"energy_above_the_free_gas_eV": {"r²SCAN+rVV10": 4.75, "rev-vdW-DF2": 4.56, "PBE0-D3(BJ)": 4.67, "r²SCAN": 5.07}, "r²SCAN+rVV10": {"it_is": "a converged saddle", "zero-point_energy_above_the_free_gas's_eV": 0.06, "gas's_wavenumbers_per_cm": [260, 310, 370, 420, 2160], "gas's_bonds_Å": [1.14], "nearest_contacts_Å": "N···N 2.18, N···Si 2.38, N···Si 2.39, N···Si 2.52, N···Si 2.53, N···H 2.59", "gas's_Bader_charge": -0.34, "from_its_centre_to_the_untouched_film's_nearest_atom_Å": 1.44, "film's_largest_move_Å": "H 1.87", "film's_strain_energy_eV": 1.77, "film's_bonds_changed": "none", "gas's_atoms_from_its_centre_Å": "N 0.16 -0.50 0.22; N -0.16 0.50 -0.22", "film's_atoms_within_4_Å_of_that_centre": "N 2.17 -0.20 -0.54; Si -0.58 1.24 2.01; Si 1.31 -0.48 -2.03; Si -2.39 0.44 0.64; N -0.37 -0.86 -2.44; Si -1.36 -1.81 -1.33; N -2.33 -1.25 0.11; Si 2.62 1.27 0.29; N 0.43 0.04 2.95; H 2.10 -1.50 1.61; N -0.02 -2.91 -0.95; Si 1.06 2.64 1.39; H 3.02 -0.78 -0.57; N -2.71 1.53 -0.76; Si 2.11 -0.44 2.65; N 1.89 0.71 -3.10; N 2.13 -1.88 -2.48; N 3.16 0.83 1.90; N -0.70 3.51 -1.46; N -1.39 -3.38 1.52; H -1.92 3.37 0.78; Si -2.23 3.21 -0.66; Si -0.32 -3.94 0.33"}}, "barrier_to_diffusion_eV": {"r²SCAN+rVV10": 4.48, "rev-vdW-DF2": 4.21, "PBE0-D3(BJ)": 4.47, "r²SCAN": 4.5}, "the_step_across_that_top_in_r²SCAN+rVV10": {"gas's_move_Å": 6.4, "film's_largest_move_Å": 1.3, "smallest_ring_found_that_the_gas_passes_through": "Si₆N₃", "top_above_the_minima_on_its_two_sides,_at_the_relaxations'_settings_eV": [2.13, 3.14]}}, "cell 5": {"search": "The potential tried 71 windows and relaxed 11 hops among 25 sites, in 16,259 force calls. The path repeats after 11.2 Å. DFT was run at 2 of its 8 tops, and at 0 of rival paths.", "highest_top": {"energy_above_the_free_gas_eV": {"r²SCAN+rVV10": 3.14, "rev-vdW-DF2": 3.1, "PBE0-D3(BJ)": 3.03, "r²SCAN": 3.45}, "r²SCAN+rVV10": {"it_is": "a converged saddle", "zero-point_energy_above_the_free_gas's_eV": 0.06, "gas's_wavenumbers_per_cm": [210, 230, 280, 360, 2380], "gas's_bonds_Å": [1.118], "nearest_contacts_Å": "N···H 2.03, N···H 2.23, N···N 2.40, N···Si 2.48, N···Si 2.68, N···H 2.72", "gas's_Bader_charge": -0.19, "from_its_centre_to_the_untouched_film's_nearest_atom_Å": 1.22, "film's_largest_move_Å": "H 1.63", "film's_strain_energy_eV": 1.26, "film's_bonds_changed": "none", "gas's_atoms_from_its_centre_Å": "N -0.34 -0.37 0.24; N 0.34 0.37 -0.24", "film's_atoms_within_4_Å_of_that_centre": "H -0.40 0.15 -2.11; H 1.57 -0.04 1.58; N -2.30 0.99 -0.01; Si 2.50 -0.57 0.53; N 1.90 -1.84 -0.63; H -2.52 0.71 -0.98; Si -1.29 2.48 -0.50; Si 0.50 -2.89 -0.53; Si -0.92 -1.05 -2.73; N -0.96 -2.45 -1.63; H -0.38 1.11 2.90; H -1.22 2.17 -1.94; N 0.35 3.18 -0.26; N -0.90 -1.49 2.73; Si -3.18 -0.21 0.98; Si 0.08 -2.74 1.99; Si -1.30 0.04 3.36; Si 3.31 1.34 -0.76; N -3.07 -2.03 1.13; N -2.89 0.34 2.62; Si 1.86 3.20 -1.29"}}, "barrier_to_diffusion_eV": {"r²SCAN+rVV10": 3.15, "rev-vdW-DF2": 3.06, "PBE0-D3(BJ)": 3.07, "r²SCAN": 3.14}, "the_step_across_that_top_in_r²SCAN+rVV10": {"gas's_move_Å": 3.4, "film's_largest_move_Å": 2.2, "smallest_ring_found_that_the_gas_passes_through": "Si₈N₆", "top_above_the_minima_on_its_two_sides,_at_the_relaxations'_settings_eV": [0.14, 1.41]}}}, "notes_on_the_results": {"doubts": ["The gas broke up or bonded to the film in 130 of the learned potential's 1004 relaxations to a site. Those runs are left out. Many starts force it into tight places, so that share isn't a likelihood. Such a reaction could hold it more tightly, or carry it through in another form. A path also has to go round any hop in which it reacts, which can make the barrier far higher.", "There is no value in cells 1 and 2. The learned potential found no endless path on which the gas that it was shown stays whole, so DFT had none to try.", "A cell with no path may be one of the higher ones, which would leave the medians too low.", "In r²SCAN+rVV10 the gas reacts with the film on its way down from cell 3's highest top. That top is still counted, but the gas wouldn't stay whole on that path.", "At cell 3's highest top, the gas has taken 0.4 of an electron, so it's partly an ion, which semilocal functionals tend to favour.", "At cell 4's highest top, the gas has taken 0.3 of an electron, so it's partly an ion, which semilocal functionals tend to favour."]}, "run_times": ["r²SCAN+rVV10 relaxation and vibrations of the free gas, in VASP (2 atoms): 443 s on 16 vCPUs (Intel Xeon).", "single points in r²SCAN+rVV10, then rev-vdW-DF2, then r²SCAN, then PBE0-D3(BJ), in VASP, 14 runs (2 to 126 atoms): 156 to 2,169 s each on 16 vCPUs (AMD EPYC, Intel Xeon).", "r²SCAN+rVV10 relaxation of the film alone, in VASP, 8 runs (124 atoms): 188 to 498 s each on 16 vCPUs (AMD EPYC, Intel Xeon).", "the search for sites and paths with the learned potential PET-MAD-S 1.6, 5 runs (126 atoms): 1,613 to 3,910 s each on 16 vCPUs (AMD EPYC, Intel Xeon).", "r²SCAN+rVV10 relaxation of the gas at a site, in VASP, 11 runs (126 atoms): 242 to 579 s each on 16 vCPUs (AMD EPYC, Intel Xeon).", "single points in r²SCAN+rVV10, in VASP, 8 runs (124 atoms): 206 to 322 s each on 16 vCPUs (AMD EPYC, Intel Xeon).", "r²SCAN+rVV10 vibrations of the gas in the held film, in VASP, 8 runs (126 atoms): 620 to 1,331 s each on 16 vCPUs (AMD EPYC, Intel Xeon).", "r²SCAN+rVV10 search for the saddle at a top, in VASP, 5 runs (126 atoms): 533 to 830 s each on 16 vCPUs (AMD EPYC, Intel Xeon).", "r²SCAN+rVV10 relaxations from both sides of the highest top, in VASP, 3 runs (126 atoms): 1,408 to 2,577 s each on 16 vCPUs (AMD EPYC)."]}